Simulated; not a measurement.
{"formula": "Sr5Ge2N6", "space_group": "C2/c", "property": "point defect", "of": {"defect": "Sm on Sr's site", "site": ["Sr", "8f", 0.1553, 0.4122, 0.7155]}, "method": {"name": "r²SCAN supercell at one k-point, searched from several starting structures in PBEsol, corrected for its size, and set against HSE06's band edges, with the 4f electrons of Sm held in the core, as many as Sm³⁺ has", "program": "VASP 6.6.1, with our DFT code for the band edges and the permittivity, and pydefect 0.10.1 for the correction", "known_error": "This sort of defect wasn't checked systematically, but donors' levels deeper than 0.1 eV were 0.4 eV from measured ones on average, and anion vacancies' 0.6 eV; any level at which the 4f shell of Sm gains or loses an electron is missing, and so is any charge that needs one; formation energies were 0.5 eV off for Schottky and Frenkel pairs, nearly all in halides, and a like calculation of neutral oxygen vacancies was 0.8 eV off."}, "notes": ["Charges from +1 to −1 were calculated, in a supercell of 78 atoms whose images lie 10.4 Å apart. There, at one mean-value k-point, away from Γ, VASP relaxed twelve defect structures with PBEsol, and then, with r²SCAN, the best at each charge that the defect held. A relaxation stops, often at its first step in the second functional, once it is predicted to gain under 4 meV more in the first or 8 meV in the second, and that gain is counted. One that runs out of steps may have up to 50 meV left. The size correction (after Kumagai and Oba) uses a static permittivity of 17 to 37 by axis. Of three sites it is on the one that is lowest at a charge of +1, by 0.42 and 0.62 eV in PBEsol. Its other charges were started only there, and on another site its levels may differ.", "The remaining notes are on the crystal's structure and ground state.", "The gap in r²SCAN is typically 20 to 30% too narrow, by our tests."], "caution": "Some of these results are doubtful; see the notes after them.", "values": {"host_band_gap_eV": 2.51, "stable_charges": [1, 0], "transition_levels": [{"charges": "+1/0", "above_valence_band_eV": 2.5, "below_conduction_band_eV": 0.01, "kind": "shallow donor"}], "formation_energy_with_fermi_level_at_valence_band_top_eV": {"+1": -0.97, "0": 1.53}, "formation_energy_with_fermi_level_in_mid_gap_eV": 0.28, "growth_for_these_energies": {"chemical_potentials_from_elements_at_0_K_eV": {"Sm": -2.73, "Sr": -0.76}, "in_equilibrium_with": ["solid Sr₂GeN₂ from the Materials Project", "solid SmN from the Materials Project", "solid Sr₃GeN₃ from OQMD"]}}, "structure": {"cell": {"a": 10.381, "b": 6.556, "c": 13.561, "beta": 100.17}, "sites": [["Sr", "4e", 0, 0.1215, 0.25], ["Sr", "8f", 0.0581, 0.2344, 0.9968], ["Sr", "8f", 0.1553, 0.4122, 0.7155], ["Ge", "8f", 0.223, 0.3746, 0.4239], ["N", "8f", 0.0564, 0.4613, 0.373], ["N", "8f", 0.1484, 0.0435, 0.6483], ["N", "8f", 0.2169, 0.0744, 0.4364]], "relaxed_in": "r²SCAN", "starting_structure": "a calculated one from the Materials Project"}, "ground_state": {"method": "r²SCAN", "program": "our DFT code", "energy_above_hull_meV_per_atom": 0, "magnetic_order": "none"}, "notes_on_the_results": {"notes": ["Aligned by the mean electrostatic potential, HSE06's valence-band top lies 0.54 eV below r²SCAN's, and its conduction-band bottom 0.09 eV above r²SCAN's, whose gap is 1.87 eV with the supercell's settings. Unless it is said below, a deep level stays put while those edges move, so its depth changes by that edge's shift.", "The level (+1/0) is shallow: no deeper state of its electron was found by a search that began in PBEsol, and a hydrogen-like model with a calculated band mass of 0.31 free-electron masses binds it by under 0.01 eV.", "At a charge of +1, it has 5 N at 2.31 to 2.56 Å, where Sr had 5 N at 2.46 to 2.66 Å.", "By these energies the crystal can't form from N₂ at 1000 K and 1 bar (−1.03 eV for N), so the growth that needs the least of that gas is taken, whether or not it is the best.", "The 4f electrons of Sm are held in the core, so any band edge, level or trapping that they would bring is left out. At a charge of −1 the extra electrons spread widely from each of the search's usual starting structures that settled in PBEsol, whose conduction band lies too low. So four distorted starting structures were relaxed again at a k-point where that band lies 0.55 eV higher. None gave a settled structure with those electrons localised in the gap. A DX centre isn't ruled out.", "With the Fermi level less than 0.97 eV above the valence-band top its energy is below zero, so it would form until it had pushed the Fermi level back.", "Only the nearest neighbours are listed, so longer bonds may be left out. HSE06 often makes so wide a gap too narrow, by a few tenths of an eV or, in the widest, by over 2 eV, so levels may lie further from one edge or both than is given, and one just inside the true gap may be missed. The edges' error also passes into the formation energies of charged states, and of those with a shallow or localised carrier."]}, "run_times": {"this_property": ["Our DFT code, r²SCAN single point (26 atoms, 24 k-points): 23 s on 4 vCPUs (AMD EPYC).", "Our DFT code, HSE06 single point with band energies (26 atoms, 30 k-points, bands at 3 k-points): 4.0 min on 16 vCPUs (AMD EPYC).", "Our DFT code, r²SCAN single point with band energies (26 atoms, 50 k-points, bands at 4 k-points): 26 s on 16 vCPUs (Intel Xeon).", "Our DFT code, r²SCAN DFPT Γ-point phonons, permittivity and Born charges with their ground state (26 atoms, 32 k-points, further k-points of its own for the field's response): 2.4 min on 16 vCPUs (AMD EPYC).", "Our DFT code, r²SCAN DFPT Γ-point phonons with their ground state (26 atoms, 147 k-points): 4.1 min on 16 vCPUs (AMD EPYC).", "pydefect, finite-size charge corrections, 14 runs: 2 to 4 s each on 4 vCPUs (AMD EPYC), summing to 43 s.", "Its runs, timed or not, include those on the perfect crystal, and any on an element, but not those behind its hull of competing phases."]}}